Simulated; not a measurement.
{"formula": "Tl3PaV2Se6", "space_group": "C2/m", "property": "refractive index and optical absorption", "method": {"name": "r²SCAN+rVV10 by independent particles, moved to HSE06's gap, without excitons, local fields, phonons or spin–orbit coupling", "program": "dft", "known_error": "We have no test on magnets, and in our tests on 54 other crystals with direct gaps over 1.2 eV, it missed the refractive index measured below the gap by 3% on average."}, "notes": ["Spin–orbit coupling, which is left out, narrows the band gap by an estimated 0.09 eV, and may move the onsets by as much.", "HSE06 can open a false gap in a magnetic chalcogenide, pnictide or intermetallic compound of V, Cr, Fe, Co or Ni that is really a metal, or make a real gap far too wide: in one of our tests three times the measured one.", "The onsets share the error of HSE06's gap. In our tests on 44 magnetic insulators of 3d metals, HSE06 missed the measured gap, mostly an edge of absorption, by 0.7 eV on average, and was usually too wide.", "The remaining notes are on the crystal's structure and ground state.", "Few compounds of Pa have been made, so a missing competing phase is likelier than usual.", "Without a U, the gap in r²SCAN+rVV10 of a compound with moments on an open d shell can be several times too narrow.", "r²SCAN+rVV10 can choose the wrong magnetic order, or give one to a crystal that really has none."], "caution": "The crystal's structure or ground state is in some doubt; see the notes after the results.", "values": {"refractive_index_at_long_wavelengths": 3.08, "electronic_permittivity": 9.48, "refractive_index_at_589_nm": 3.62, "refractive_index_at_589_nm_by_polarisation": {"nearly perpendicular to the ab plane": 3.32, "at 3° from a": 3.71, "along b": 3.8}, "birefringence_at_long_wavelengths": 0.018, "birefringence_at_589_nm": 0.484, "abbe_number": null, "onset_of_direct_absorption_at_1_per_μm_eV": 1.55, "onset_above_band_gap_eV": 0.18, "onset_of_direct_absorption_at_10_per_μm_eV": 1.89, "direct_absorption_at_589_nm_per_μm": 15, "efficiency_of_an_ideal_solar_cell_0.5_μm_thick_by_direct_absorption_percent": 27.9}, "structure": {"cell": {"a": 6.667, "b": 11.619, "c": 8.145, "beta": 106.13}, "sites": [["Tl", "2a", 0, 0, 0], ["Tl", "4g", 0, 0.339, 0], ["Pa", "2d", 0, 0.5, 0.5], ["V", "4h", 0, 0.1695, 0.5], ["Se", "4i", 0.2147, 0, 0.6907], ["Se", "8j", 0.2397, 0.3271, 0.6983]], "relaxed_in": "r²SCAN+rVV10", "starting_structure": "a calculated one from the Alexandria database"}, "ground_state": {"method": "r²SCAN+rVV10", "program": "dft", "energy_above_hull_meV_per_atom": 0, "magnetic_order": "antiferromagnetic"}, "notes_on_the_results": {"notes": ["Every transition is moved up by 0.73 eV, which makes the least direct gap 1.44 eV, as in HSE06. The band gap in HSE06 is 1.37 eV, and without phonons nothing is absorbed between the two.", "The transition across r²SCAN+rVV10's least direct gap is weak: its Kane energy 2|p|²/m is 0.05 eV, as a mean over polarisations. The first transition at that point whose mean Kane energy is 1 eV or more lies 2.31 eV higher.", "Some polarisation reaches 1 per μm at 1.45 eV, and at 1.63 eV all of them do, a spread of 0.18 eV. The first polarisation lies at 44° from a and the last at 33° from c, 84° apart.", "Up to 8 eV, the mean ε₂, smoothed by 0.1 eV, has peaks of 6.4 at 2.3 eV and 16 at 5.3 eV.", "Light of 589 nm lies above the direct gap, so the index there is the real part of a complex one, which we haven't tested and which can change fast with the wavelength. The mean index doesn't rise from 656 nm to 486, where it is 3.68 and 2.83, so it has no Abbe number.", "Sunlight (AM1.5G) offers 34.0 mA/cm² above the band gap of 1.37 eV, of which a film 500 nm thick on a mirror, with no reflection at its front, absorbs 28.4 by direct transitions. With only the radiative loss of a perfect absorber with that gap, a film's efficiency would be 27.9%. That is as uncertain as the absorption near the edge.", "The shift exceeds the gap that it corrects, so the strength of the absorption near the edge is uncertain. Where that absorption is strong, the index is uncertain too, even at long wavelengths. In a magnet one shift for all transitions is crude, and those within an ion's own shell, which colour many such crystals, are missing. If p, d or f levels of Tl and Pa form a band edge, spin–orbit coupling mixes them, which can brighten a weak or forbidden transition, though not one that parity forbids, and can shrink the spread between polarisations. r²SCAN+rVV10 misplaces the f levels of Pa, so the transitions from or to them are unreliable.", "The remaining notes are on the crystal's structure and ground state.", "The ground state's band edges weren't searched for again with spin–orbit coupling, so its gap with that may be too wide."]}, "run_times": {"this_property": ["HSE06 single point with band energies (24 atoms, 12 k-points, bands at 4 k-points, spin-polarised): 8.9 min on 32 vCPUs (Intel Xeon).", "r²SCAN+rVV10 single point with independent-particle optics, 2 runs (24 atoms, 80 k-points, spin-polarised): 2.4 min (1 k-point for the optics, 80 empty bands) and 4.0 h (154 empty bands, k·p interpolation between the k-points) on 16 vCPUs (Intel Xeon).", "Together these used 69 vCPU-hours."]}}